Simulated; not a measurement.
{"formula": "LaYPdSe3", "space_group": "P2_1/m", "property": "band gap", "method": {"name": "HSE06, without phonons or spin–orbit coupling, but for the values that name the coupling", "program": "dft", "known_error": "In our tests on nine compounds of Pd, Pt or Ir without moments, none an oxide, fluoride or chloride, HSE06 missed the measured gap by 0.3 eV on average, either way."}, "notes": ["The change that spin–orbit coupling makes to the gap is from HSE06 made self-consistent with it.", "Coordinates of k are in the reciprocal axes of the conventional cell."], "structure": {"cell": {"a": 8.107, "b": 4.063, "c": 9.229, "beta": 103.53}, "sites": [["La", "2e", 0.1932, 0.25, 0.2681], ["Y", "2e", 0.6827, 0.25, 0.1774], ["Pd", "2e", 0.0927, 0.25, 0.5966], ["Se", "2e", 0.0848, 0.25, 0.8708], ["Se", "2e", 0.5783, 0.25, 0.8491], ["Se", "2e", 0.7339, 0.25, 0.4862]], "relaxed_in": "r²SCAN", "starting_structure": "a calculated one from the Alexandria database"}, "values": {"band_gap_eV": 0.48, "gap_type": "indirect", "valence_top_at": "Γ", "conduction_bottom_at": "zone-boundary point k = (0, 0, 0.5)", "least_direct_gap_eV": 0.53, "least_direct_gap_at": "zone-boundary point k = (0, 0, 0.5)", "band_gap_with_spin_orbit_eV": 0.47, "least_direct_gap_with_spin_orbit_eV": 0.53}, "ground_state": {"method": "r²SCAN", "program": "dft", "energy_above_hull_meV_per_atom": 29, "band_gap_eV": 0.17, "magnetic_order": "none"}, "run_times": {"this_property": ["HSE06 single point with band energies, 4 runs (12 atoms): from 21 s (18 k-points, bands at 3 k-points) to 39 s (48 k-points, bands at 5 k-points) on 16 vCPUs (AMD EPYC), summing to 1.8 min.", "HSE06 single point, 2 runs (12 atoms): 15 s (18 k-points) and 30 s (48 k-points) on 16 vCPUs (AMD EPYC).", "r²SCAN+SOC single point with band energies (12 atoms, 36 k-points, with a search for the band edges over many further k-points): 15 s on 16 vCPUs (AMD EPYC).", "HSE06+SOC single point with band energies, 2 runs (12 atoms, 18 k-points): 54 s (bands at 1 k-point) and 76 s (bands at 5 k-points) on 32 vCPUs (AMD EPYC).", "Together these used 1.9 vCPU-hours."]}}